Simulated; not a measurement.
{"formula": "BaPdZn", "space_group": "P2_13", "property": "orbital make-up of the electronic states", "method": {"name": "r²SCAN, with Löwdin's projections of the states", "program": "our DFT code", "known_error": "In our tests on 61 crystals, our DFT code and VASP agreed within 0.05 eV on a centre and 1 point on a share nine times in ten, but another choice of orbitals often changes a share by 10 to 60% of itself, and typically moves a centre by 0.1 eV, or by 0.3 for an early metal's d and 0.7 for a metal's p."}, "notes": ["Our DFT code projects the states on free atoms' orbitals, made orthogonal by Löwdin's method, and our own script averages over energy, so counts and shares are approximate.", "A shell's centre is the mean energy of the middle 80% of its filled states, over all its element's atoms, and its marks are the means around their 10% and 90% points. Its count includes its share of the bonds, so a formally empty shell has one too.", "In our tests against measurement (in arXiv:1505.05245 and arXiv:2007.11150), r²SCAN put the d states of Zn and Cd 1.6 to 3.2 eV too high.", "Energies are from the Fermi level, and states are counted down to −12 eV, or −17 for Ba 5p and Zn 3d. A shell may have gaps between its marks, so its centre is a mean and needn't be a level. Weight in a distant band can pull a mark far out, and the centre too.", "Densities of states are of both spins, and are converged to about 5%, except beside narrow peaks and in dips. Those at the Fermi level are averaged over about 0.1 eV, so beside a steep edge they take in its tail.", "The empty d shell of Ba is projected on for the shares, and not for the counts.", "The d shell of Ba is wide enough to take in part of the neighbours' states, so its weight at the Fermi level can be too high.", "These states are calculated without spin–orbit coupling, which would split Ba 5p."], "caution": "Some of these results are doubtful; see the notes after them.", "structure": {"cell": {"a": 6.88}, "sites": [["Ba", "4a", 0.0913, 0.0913, 0.0913], ["Pd", "4a", 0.8259, 0.8259, 0.8259], ["Zn", "4a", 0.4061, 0.4061, 0.4061]], "relaxed_in": "r²SCAN", "starting_structure": "a calculated one from the Alexandria database"}, "values": {"filled_shells": {"Ba 5p": {"electrons_per_atom": 6.0, "centre_eV": -14.15, "lower_mark_eV": -14.4, "upper_mark_eV": -14.0}, "Pd 4d": {"electrons_per_atom": 9.7, "centre_eV": -3.02, "lower_mark_eV": -3.9, "upper_mark_eV": -2.5}, "Zn 3d": {"electrons_per_atom": 10.0, "centre_eV": -7.26, "lower_mark_eV": -7.3, "upper_mark_eV": -7.2}}, "states_at_the_fermi_level_per_eV_per_atom": 0.68, "mean_states_per_eV_per_atom_in_ranges_from_the_fermi_level": {"−1.5 to 0 eV": 0.32, "−0.3 to 0 eV": 0.46, "0 to 0.3 eV": 0.65, "0 to 1.5 eV": 0.69}, "shares_at_the_fermi_level_percent": {"Ba 5d": 43, "Pd 4d": 8, "Zn 3d": 1, "the rest": 49}, "states_at_the_fermi_level_per_eV_per_atom_of_its_element": {"Ba 5d": 0.87, "Pd 4d": 0.16, "Zn 3d": 0.01}}, "ground_state": {"method": "r²SCAN", "program": "our DFT code", "energy_above_hull_meV_per_atom": 32, "magnetic_order": "none"}, "notes_on_the_results": {"notes": ["Within 1.5 eV of the Fermi level the density of states, per eV and atom and averaged over about 0.1 eV, is highest (1.08) at +1.25 eV. It stays above half of that from +1.07 to +1.43 eV. Within 1.5 eV of the Fermi level it is lowest (0.071) at −0.85 eV.", "The rest of the states lies in shells that aren't named, such as most elements' outer s, or in no orbital, as between the atoms. At the Fermi level it is so large that the named shells are a poor description. Most metals' empty p shells aren't projected on, so their neighbours' counts and shares take in part of that weight.", "The remaining notes are on the crystal's structure and ground state.", "The crystal lies 32 meV per atom above another structure of this formula, one from OQMD in space group P6_3/mmc."]}, "run_times": {"this_property": ["Our DFT code, r²SCAN single point with density of states, 2 runs (12 atoms, 5×5×5 k-mesh, 10×10×10 k-mesh for the density of states): 51 to 73 s each on 16 vCPUs (Intel Xeon).", "Of these, the runs added for the analysis of the shells (methods run: r²SCAN) used 19 vCPU-minutes.", "Of these, the runs added for the analysis of the Fermi level (methods run: r²SCAN) used 14 vCPU-minutes.", "A calculation may also rest on runs that weren't added for it."]}}